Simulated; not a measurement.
{"formula": "CaSO4", "space_group": "Cmcm", "property": "point defect", "of": {"defect": "interstitial H"}, "method": {"name": "r²SCAN supercell at one k-point, searched from several starting structures in PBEsol, corrected for its size, and set against HSE06's band edges", "program": "VASP 6.6.1, with our DFT code for the band edges and the permittivity, and pydefect 0.10.1 for the correction", "known_error": "This sort of defect wasn't checked systematically, but donors' levels deeper than 0.1 eV were 0.4 eV from measured ones on average, and anion vacancies' 0.6 eV; formation energies were 0.5 eV off for Schottky and Frenkel pairs, nearly all in halides, and a like calculation of neutral oxygen vacancies was 0.8 eV off."}, "notes": ["Charges from +1 to −1 were calculated, in a supercell of 72 atoms whose images lie 9.9 Å apart. There, at one mean-value k-point, away from Γ, VASP relaxed twelve defect structures with PBEsol, and then, with r²SCAN, the best at each charge that the defect held. A relaxation stops, often at its first step in the second functional, once it is predicted to gain under 4 meV more in the first or 8 meV in the second, and that gain is counted. One that runs out of steps may have up to 50 meV left. The size correction (after Kumagai and Oba) uses a static permittivity of 5.8 to 7.3 by axis.", "Only its likeliest places were calculated, so a lower one may have been missed. Only the nearest neighbours are listed, so longer bonds may be left out. HSE06 often makes so wide a gap too narrow, by a few tenths of an eV or, in the widest, by over 2 eV, so levels may lie further from one edge or both than is given, and one just inside the true gap may be missed. The edges' error also passes into the formation energies of charged states, and of those with a shallow or localised carrier.", "The remaining notes are on the crystal's structure and ground state.", "The gap in r²SCAN is typically 20 to 30% too narrow, by our tests."], "structure": {"cell": {"a": 7.005, "b": 6.203, "c": 7.011}, "sites": [["Ca", "4c", 0, 0.1495, 0.25], ["S", "4c", 0, 0.6531, 0.25], ["O", "8f", 0, 0.2036, 0.5813], ["O", "8g", 0.1702, 0.512, 0.25]], "relaxed_in": "r²SCAN", "starting_structure": "a measured one from the Crystallography Open Database"}, "values": {"host_band_gap_eV": 8.09, "stable_charges": [1, -1], "transition_levels": [{"charges": "+1/-1", "above_valence_band_eV": 4.29, "below_conduction_band_eV": 3.8}], "formation_energy_with_fermi_level_at_valence_band_top_eV": {"+1": -1.75, "0": 3.04, "-1": 6.84}, "formation_energy_with_fermi_level_in_mid_gap_eV": 2.3, "growth_for_these_energies": {"favours_the_defect": "most", "chemical_potentials_from_elements_at_0_K_eV": {"H": -0.71}, "in_equilibrium_with": ["H₂ gas at 1000 K and 1 bar"]}, "capture_of_a_carrier": {"charge_before": 0, "captures": "electron", "zero_phonon_line_eV": 4.29, "relaxation_energy_eV": 2.23, "mean_phonon_energy_meV": 86, "huang_rhys_factor": 26.0, "classical_barrier_to_nonradiative_capture_eV": 0.48, "emission_peak_if_radiative_eV": 2.06, "emission_width_at_300_K_eV": 1.07}}, "ground_state": {"method": "r²SCAN", "program": "our DFT code", "energy_above_hull_meV_per_atom": 0, "magnetic_order": "none"}, "notes_on_the_results": {"notes": ["Aligned by the mean electrostatic potential, HSE06's valence-band top lies 0.83 eV below r²SCAN's, and its conduction-band bottom 0.36 eV above r²SCAN's, whose gap is 6.90 eV with the supercell's settings. Unless it is said below, a deep level stays put while those edges move, so its depth changes by that edge's shift.", "The level (+1/−1) takes more than one electron at once (negative U), and there the charge 0 lies 0.49 eV higher.", "At a charge of +1, it has 1 O at 1.07 Å. At a charge of −1, it has 1 O at 0.97 Å, and one O atom has moved 1.1 Å towards it.", "At a charge of 0 the defect can capture an electron from the conduction-band bottom, which frees 4.29 eV. The atoms then move, by 3.9 amu^½ Å in mass-weighted distance, and give 2.23 eV to phonons, so the emission peaks at 2.06 eV. Of that relaxation, 0.45 eV is the correction for the cell's size, mostly for the ions' polarisation beyond it. The motion and its forces are only those within the cell. By the forces that set off that motion, the phonons' mean energy is 86 meV, and so the Huang–Rhys factor is 26. That makes the band 1.03 eV wide at half its height in the cold, and 1.07 eV at 300 K. The two states' parabolas cross 0.48 eV up, which is the classical barrier to capture without light. Any error in HSE06's gap passes into these energies. This capture is at the level (0/−1), 3.80 eV above the valence-band top and 4.29 eV below the conduction-band bottom. That isn't among the levels above, since the state at a charge of 0 misses being stable by 0.49 eV where it comes nearest. In that state, with one unpaired electron and 86% of the atoms' spin on two O and one S, it has 1 O at 0.99 Å, and one O atom has moved 0.7 Å towards it. Stiff modes rule the phonons' mean energy, so the Huang–Rhys factor is a lower bound. In our tests in GaN, this method's emission peaks were 0.15 to 0.9 eV too low.", "In r²SCAN the lowest state at a charge of −1 came from the proton's own structure, and lies 1.19 eV below the best from the other starting structures. From +1 to that state the H stays bonded to O, and one S–O bond lengthens from 1.58 to 2.49 Å.", "H is bonded at −1 as it is at +1, so it isn't a hydride there, and the two electrons are on the host.", "H₂ is taken as no richer than at 1000 K and 1 bar, and all else is at 0 K. Steam and hydrogen's other gaseous compounds are counted only as solids at 0 K, so in a crystal that hydrogen reduces easily the true formation energy is higher. With the Fermi level less than 1.75 eV above the valence-band top, or less than 1.25 eV below the conduction-band bottom, its energy is below zero, so it would form until it had pushed the Fermi level back."]}, "run_times": {"this_property": ["Our DFT code, r²SCAN single point (12 atoms, 72 k-points): 7 s on 4 vCPUs (AMD EPYC).", "Our DFT code, HSE06 single point (12 atoms, 32 k-points): 12 s on 16 vCPUs (AMD EPYC).", "Our DFT code, r²SCAN single point with band energies (12 atoms, 108 k-points, bands at 4 k-points): 8 s on 4 vCPUs (AMD EPYC).", "Our DFT code, r²SCAN DFPT Γ-point phonons, permittivity and Born charges with their ground state (12 atoms, 72 k-points, further k-points of its own for the field's response): 16 s on 16 vCPUs (AMD EPYC).", "pydefect, finite-size charge corrections, 15 runs: 2 to 3 s each on 4 vCPUs, summing to 36 s.", "Its runs, timed or not, include those on the perfect crystal, and any on an element, but not those behind its hull of competing phases."]}}